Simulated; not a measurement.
{"what": "The passage of one Ta atom through monolayer 1H-NbS₂ with two S vacancies, one in each face and as close as they can be.", "series": ["Metals through monolayer 1H-NbS₂ with two S vacancies, one in each face and as close as they can be (the metal changes)", "Ta through openings in monolayer 1H-NbS₂ (the opening changes)", "Ta through sheets with two chalcogen vacancies, one in each face and as close as they can be (the sheet changes)"], "method": "Plane-wave PAW DFT in our DFT code, with a smooth cutoff about 330 eV, Gaussian smearing of 0.1 eV, a dipole correction and a search for lower electronic states at each minimum and top. Structures, and every value that names no other method, are from rev-vdW-DF2 on a shifted 2×2 k-mesh, at its own lattice constant. The values of r²SCAN+rVV10, RPBE are single points at those structures, and not their own minima or saddles. RPBE has no dispersion. In our tests r²SCAN+rVV10 made cells of this sheet magnetic with no guest, which is probably false and makes that method's values noisy. Each value under energies includes the change that rev-vdW-DF2 gave on a shifted 4×4 k-mesh. The periodic cell is neutral, with one guest, and the sheet free-standing, with no substrate, metal film or field. Energies are static, with no zero-point or thermal terms, and with collinear spin and no spin–orbit coupling.", "search": "The learned potential PET-MAD-S 1.6 proposed the structures: it dropped the atom on up to ten spots of each face (or of one, where they're alike) and put it at 16 random places in the sheet, all within 2.5 Å of the defect's middle, and relaxed 14 ways through, of which 1 had its minima relaxed in DFT. The minima and tops given here were then relaxed in rev-vdW-DF2, with every atom free and the cell fixed, the tops by a climbing elastic band. The atom was also dropped into the widest channel in rev-vdW-DF2 itself. The path is the lowest over all those hops, which may be joined through copies by symmetry. Hops that looked far lower than the highest weren't climbed. No search was made for a path on which one of the sheet's atoms goes on in the guest's place, so a lower route may exist.", "lab_check": "The barriers are unchecked, as we found no measured one for a metal's passage through a known opening. Against related measurements, mostly on supported sheets or bulk crystals, r²SCAN+rVV10 missed two of our marks. Taking a top under the free atom's energy plus 0.3 eV as passable, it gave 4 of 5 reported outcomes (3 of them inferred with DFT's help), but not the only one that was blocked, Au at bilayer silica. For K on graphene it gave a binding 46% (0.46 eV) stronger, and a height just over 7% lower, than those on graphite, against marks of 25% and 7%. It met our marks on 6 bond lengths in graphene's holes (1.2% off on average; 4 are EXAFS fits of N-doped carbon powders) and on adatoms' sites and magnetism (5 of 6 right, but not Co's site).", "known_errors": "The search can miss a lower path or minimum. A second one, with other random starts and twice the effort, moved 5 of 58 random cases' barriers by over 0.1 eV: one down by 0.4 eV (53%), and four up by 8 to 14%. Another learned potential led DFT to a barrier over 0.1 eV lower in 2 of 27 (by 4 to 5%), and to such a deeper minimum in 1 of 28 (by 7% of its binding). Cells about twice as large moved 10 barriers by 0.05 eV on average (1.5% of their mean, but 45% of the smallest), and their binding energies by up to 7%, though the cases that depend most on the k-mesh weren't among them. In 4 cases VASP, on the same structures, differed by up to 0.02 eV in the barrier (at most 8%) and up to 0.13 eV in the binding energy (29% of that one).", "definitions": "A minimum counts if the guest has pulled none of the sheet's atoms from its place and lies within 3.3 Å of the defect's axis, or else only where no other was found. A landing is the lowest such one that an atom dropped from that side relaxed into, which can lie within the sheet, or at which the proposed paths stopped at over 2.1 Å from the middle on that side, if the way from there has the same top. A barrier is the path's top over that landing, so it leaves out the energy to get away again afterwards. The binding energy is the free atom's and the empty sheet's, less that of the deepest minimum that counts, which needn't lie on the path. A height is over the sheet's middle plane, as that lies about the atom. The solid metal is bcc Ta.", "empty_sheet": {"cell": "Nb16S30", "unstrained_lattice_constant_A": 3.332, "faces_are_alike": true, "widest_straight_channel_radius_to_the_nuclei_A": 1.89, "cell_moment_muB": {"rev-vdW-DF2": 0.0, "r²SCAN+rVV10": 1.86, "RPBE": 0.59}, "work_function_of_the_upper_face_eV": 6.1, "about": "This is the lowest form that was found from starts near the plain cut. One whose atoms have hopped to other sites could be lower.", "largest_move_as_the_opening_relaxed_A": 0.08}, "free_atom_moment_muB": {"rev-vdW-DF2": 3.0, "r²SCAN+rVV10": 3.0, "RPBE": 3.0}, "outcome": "A trap lies on the path, out of which the atom has to climb about 1.6 eV in rev-vdW-DF2, more than the barrier from above. In its deepest minimum the guest has taken the site of one Nb, which it has pushed 2.3 Å away. That minimum still counts, as that atom keeps at least half of its bonds.", "energies": {"barrier_from_above_eV": {"rev-vdW-DF2": 1.34, "r²SCAN+rVV10": 1.47, "RPBE": 1.28}, "top_over_the_free_atom_eV": {"rev-vdW-DF2": -6.22, "r²SCAN+rVV10": -6.01, "RPBE": -5.4}, "top_over_the_deepest_minimum_eV": {"rev-vdW-DF2": 1.66, "r²SCAN+rVV10": 1.83, "RPBE": 1.56}, "top_over_the_solid_metal_eV": {"rev-vdW-DF2": 2.03}, "deepest_minimum_over_an_adatom_on_the_perfect_sheet_eV": {"r²SCAN+rVV10": -0.41, "RPBE": 0.01}, "top_over_an_adatom_on_the_perfect_sheet_eV": {"rev-vdW-DF2": 1.7, "r²SCAN+rVV10": 1.42, "RPBE": 1.58}}, "landing_from_above": {"height_A": 1.65, "nearest_neighbours_A": {"S": [2.42, 2.57, 2.78], "Nb": [2.52, 2.86, 3.02, 3.53]}, "guest_hirshfeld_moment_muB": 0.0, "guest_bader_charge_e": 0.65, "largest_move_of_a_sheet_atom_A": 0.69, "cell_moment_muB": {"rev-vdW-DF2": 0.0, "r²SCAN+rVV10": 0.27, "RPBE": 0.0}, "work_function_of_the_upper_face_eV": 5.79}, "deepest_minimum": {"height_A": 0.45, "nearest_neighbours_A": {"S": [2.38, 2.41, 2.47, 2.5], "Nb": [2.74, 3.01, 3.02, 3.4, 3.43]}, "guest_hirshfeld_moment_muB": 0.0, "guest_bader_charge_e": 1.19, "sheet_bonds_opened": ["Nb–S from 2.43 to 4.16 Å", "Nb–S from 2.53 to 4.82 Å"], "sheet_bonds_made": ["Nb–S from 5.35 to 2.83 Å", "Nb–S from 4.16 to 2.42 Å", "Nb–S from 4.10 to 2.52 Å"], "largest_move_of_a_sheet_atom_A": 2.32, "cell_moment_muB": {"rev-vdW-DF2": 0.0, "r²SCAN+rVV10": 0.53, "RPBE": 0.0}, "work_function_of_the_upper_face_eV": 5.87}, "top_of_the_path": {"height_A": 1.2, "nearest_neighbours_A": {"S": [2.37, 2.38], "Nb": [2.7, 2.93, 3.08, 3.39]}, "guest_hirshfeld_moment_muB": 0.0, "guest_bader_charge_e": 0.7, "sheet_bonds_opened": ["Nb–S from 2.43 to 3.68 Å", "Nb–S from 2.53 to 4.24 Å"], "sheet_bonds_made": ["Nb–S from 4.16 to 2.57 Å"], "largest_move_of_a_sheet_atom_A": 1.65, "cell_moment_muB": {"rev-vdW-DF2": 0.0, "r²SCAN+rVV10": 1.47, "RPBE": 0.0}, "work_function_of_the_upper_face_eV": 5.82, "energy_of_bending_the_sheet_alone_eV": 2.61}, "path": {"about": "From above to below, in rev-vdW-DF2, without the finer mesh. Energies count from the landing from above, and the images' include the smearing's entropy.", "steps": [{"minimum_eV": 0.0, "height_A": 1.65, "nearest_neighbours_A": {"S": [2.42, 2.57, 2.78], "Nb": [2.52, 2.86, 3.02, 3.53]}}, {"hop": "climbed", "top_eV": 1.36, "images_height_A": [1.65, 1.61, 1.56, 1.48, 1.2, 0.82, 0.61], "images_eV": [0.02, 0.07, 0.78, 1.16, 1.36, 0.6, 0.36], "images_cell_moment_muB": [0, 0, 0, 0, 0, 0, 0]}, {"minimum_eV": 0.35, "height_A": 0.61, "nearest_neighbours_A": {"S": [2.33, 2.41, 2.41], "Nb": [2.79, 2.99, 3.06, 3.31, 3.47]}}, {"hop": "climbed", "top_eV": 0.5, "images_height_A": [0.61, 0.4, 0.25, 0.32, 0.45], "images_eV": [0.36, 0.51, 0.21, -0.17, -0.31], "images_cell_moment_muB": [0, 0, 0, 0, 0]}, {"minimum_eV": -0.32, "height_A": 0.45, "nearest_neighbours_A": {"S": [2.38, 2.41, 2.47, 2.5], "Nb": [2.74, 3.01, 3.02, 3.4, 3.43]}}, {"hop": "climbed", "top_eV": 1.3, "images_height_A": [0.45, 0.02, -0.33, -0.97, -1.26, -1.3, -1.35, -1.41, -1.43], "images_eV": [-0.31, 0.01, 1.33, 0.83, 0.62, 0.64, 0.83, 0.88, 0.54], "images_cell_moment_muB": [0, 0, 0, 0, 0, 0, 0, 0, 0], "its_dips_relaxed": [{"minimum_eV": 0.39, "height_A": -1.26, "nearest_neighbours_A": {"S": [2.42, 2.47, 2.47, 2.48, 2.52], "Nb": [2.63, 2.88, 3.18, 3.27]}}]}, {"minimum_eV": 0.54, "height_A": -1.43, "nearest_neighbours_A": {"S": [2.37, 2.4, 2.44, 2.48, 2.59], "Nb": [2.68, 2.92, 3.3, 3.49]}}, {"hop": "climbed", "top_eV": 1.08, "images_height_A": [-1.43, -1.38, -1.34, -1.29, -1.46, -1.63, -1.7, -1.67], "images_eV": [0.54, 0.66, 0.73, 0.59, 1.09, 0.69, 0.4, 0.11], "images_cell_moment_muB": [0, 0, 0, 0, 0, 0, 0, 0], "its_dips_relaxed": [{"minimum_eV": 0.39, "height_A": -1.26, "nearest_neighbours_A": {"S": [2.42, 2.47, 2.47, 2.48, 2.52], "Nb": [2.63, 2.88, 3.18, 3.27]}}]}, {"minimum_eV": 0.11, "height_A": -1.67, "nearest_neighbours_A": {"S": [2.39, 2.42, 2.43], "Nb": [2.67, 2.69, 3.22, 3.31]}}, {"hop": "climbed", "top_eV": 0.23, "images_height_A": [-1.67, -1.8, -1.82, -1.76, -1.66], "images_eV": [0.11, 0.23, 0.13, 0.05, 0.01], "images_cell_moment_muB": [0, 0, 0, 0, 0]}, {"minimum_eV": 0.0, "height_A": -1.65, "nearest_neighbours_A": {"S": [2.42, 2.57, 2.78], "Nb": [2.52, 2.86, 3.02, 3.53]}}], "crosses_this_far_from_the_axis_A": 1.7}, "structures": {"about": "Cartesian positions in Å, from rev-vdW-DF2, of the guest and of 24 of the sheet's atoms about its way.", "cell": [[13.329, 0.0, 0.0], [-6.664, 11.543, 0.0], [0.0, 0.0, 17.0]], "empty": ["Nb -1.64 0.95 0.00", "Nb -3.34 3.89 0.00", "S -1.66 2.81 1.55", "S -1.66 2.81 -1.55", "Nb 0.00 -1.89 0.00", "S 1.60 -2.84 1.55", "S 1.60 -2.84 -1.55", "Nb 1.64 0.94 0.00", "S 3.26 0.03 1.55", "S 3.26 0.03 -1.55", "Nb -0.01 3.82 0.00", "S 1.65 2.81 1.55", "S 1.65 2.81 -1.55", "Nb 3.32 -1.92 0.00", "Nb 3.34 3.89 0.00", "Nb -5.04 0.94 0.00", "S -3.26 0.03 1.55", "S -3.26 0.03 -1.55", "S -4.98 2.88 1.55", "S -4.98 2.88 -1.55", "Nb -1.69 -4.84 0.00", "Nb -3.31 -1.91 0.00", "S -1.61 -2.84 1.55", "S -1.61 -2.84 -1.55"], "landing_from_above": ["Ta -0.91 0.19 1.51", "Nb -2.01 1.12 -0.56", "Nb -3.36 3.81 -0.04", "S -1.65 2.65 1.50", "S -1.58 3.11 -1.77", "Nb 0.11 -1.92 -0.13", "S 1.67 -2.82 1.52", "S 1.72 -2.91 -1.62", "Nb 1.66 0.85 0.07", "S 3.29 -0.03 1.60", "S 3.27 0.01 -1.55", "Nb 0.03 3.78 0.04", "S 1.59 2.73 1.67", "S 1.66 2.78 -1.48", "Nb 3.38 -1.93 -0.01", "Nb 3.29 3.83 0.12", "Nb -5.05 1.02 -0.11", "S -3.33 0.05 1.44", "S -3.55 -0.14 -1.83", "S -4.98 2.87 1.56", "S -5.06 2.96 -1.62", "Nb -1.64 -4.69 0.11", "Nb -3.28 -1.92 -0.05", "S -1.52 -2.52 1.66", "S -1.61 -2.86 -1.59"], "deepest_minimum": ["Ta -1.33 1.12 0.29", "Nb -3.59 0.97 -1.25", "Nb -3.30 3.92 0.25", "S -1.58 2.93 1.82", "S -1.81 2.78 -1.47", "Nb 0.00 -1.94 -0.36", "S 1.55 -2.69 1.42", "S 1.71 -2.94 -1.69", "Nb 1.68 1.00 0.04", "S 3.27 0.01 1.58", "S 3.36 0.06 -1.54", "Nb 0.00 3.81 0.06", "S 1.66 2.85 1.62", "S 1.66 2.83 -1.53", "Nb 3.33 -1.89 -0.06", "Nb 3.34 3.84 0.05", "Nb -5.37 1.30 0.76", "S -3.31 0.01 1.08", "S -1.57 -0.43 -1.65", "S -5.01 3.22 2.02", "S -5.02 2.92 -1.24", "Nb -1.67 -4.89 -0.03", "Nb -3.23 -2.04 -0.34", "S -1.58 -2.80 1.32", "S -1.62 -3.24 -1.81"], "top_of_the_path": ["Ta -1.12 0.71 0.93", "Nb -2.84 1.01 -1.14", "Nb -3.26 3.95 0.18", "S -1.57 2.87 1.78", "S -1.66 3.05 -1.57", "Nb 0.13 -1.87 -0.20", "S 1.58 -2.77 1.51", "S 1.76 -2.92 -1.61", "Nb 1.67 0.92 0.06", "S 3.22 -0.01 1.65", "S 3.33 0.03 -1.50", "Nb 0.03 3.79 0.11", "S 1.72 2.82 1.64", "S 1.67 2.82 -1.46", "Nb 3.35 -1.91 0.02", "Nb 3.36 3.90 0.08", "Nb -5.34 1.15 0.58", "S -3.37 -0.04 1.11", "S -3.19 -0.67 -2.59", "S -4.96 3.07 1.89", "S -4.79 2.66 -1.34", "Nb -1.64 -4.78 -0.01", "Nb -3.24 -1.97 -0.40", "S -1.58 -2.58 1.39", "S -1.44 -2.99 -1.71"]}, "run_times": ["relaxation with rev-vdW-DF2 in our DFT code (3 atoms): 11 s on 8 vCPUs (AMD EPYC).", "starting structures, relaxed by the learned potential PET-MAD-S 1.6 (46 atoms): 42 s on 4 vCPUs (AMD EPYC).", "rev-vdW-DF2 relaxations in our DFT code, with searches for lower electronic states, 25 runs (46 to 47 atoms): 75 to 372 s each on 16 vCPUs (AMD EPYC, AMD EPYC 9755, Intel Xeon).", "a search for resting places and paths, by the learned potential PET-MAD-S 1.6 (47 atoms): 647 s on 8 vCPUs (Intel Xeon).", "rev-vdW-DF2 climbing elastic band in our DFT code, with a search for lower electronic states at its top, 5 runs (47 atoms): 164 to 1,669 s each on 16 vCPUs (AMD EPYC, Intel Xeon).", "single points in our DFT code, with searches for lower electronic states, by rev-vdW-DF2, r²SCAN+rVV10, RPBE, 5 runs (1 to 47 atoms): 77 to 2,694 s each on 16 vCPUs (AMD EPYC, Intel Xeon).", "single points in our DFT code, with searches for lower electronic states, by rev-vdW-DF2 (46 atoms): 160 s on 16 vCPUs (Intel Xeon).", "rev-vdW-DF2 relaxation of the solid metal in our DFT code (1 atoms): 13 s on 8 vCPUs (AMD EPYC)."]}